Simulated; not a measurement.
{"formula": "C6H16Cl4N4Pt", "space_group": "P2_1/c", "property": "Bader charges", "method": {"name": "r²SCAN+rVV10, with Bader's analysis of the density", "program": "our DFT code", "known_error": "In our tests on over 100 crystals, our DFT code's and VASP's mean charges of an element differed by 0.01 e in the median, and by about 0.3 e at most, in perchlorates, where our DFT code's match a calculation with all the electrons."}, "notes": ["Sites are numbered by element in the order of the structure's list, and are given only where an element's atoms differ by 0.05 e or more.", "A Bader charge is not an oxidation state: in a salt it's usually smaller, and in an alloy it also counts how the atoms share the space.", "Our own script averages the atoms' charges, and gives any maximum of the density on a bond between two like atoms of a non-metal or metalloid to those atoms.", "The values leave out spin–orbit coupling.", "The remaining notes are on the crystal's structure and ground state.", "In a crystal of molecules, the gap in r²SCAN+rVV10 was typically 35 to 45% narrower than by G₀W₀ in our tests."], "values": {"mean_charges_e": {"N": -1.27, "H": 0.19, "Pt": 1.21, "C": 0.44, "Cl": -0.46}, "charges_of_unlike_sites_e": {"N1": -1.31, "N2": -1.24, "H1": 0.48, "H2": 0.46, "H3": 0.04, "H4": 0.44, "H5": 0.05, "H6": 0.01, "H7": 0.03, "H8": 0.03, "C1": 1.3, "C2": 0.02, "C3": -0.01}, "mean_basin_volumes_Å3": {"N": 15.5, "H": 5.2, "Pt": 13.7, "C": 8.0, "Cl": 29.9}}, "structure": {"cell": {"a": 6.275, "b": 11.597, "c": 9.162, "beta": 95.68}, "sites": [["N", "4e", 0.0368, 0.2157, 0.6127], ["N", "4e", 0.217, 0.1307, 0.0189], ["H", "4e", 0.047, 0.1371, 0.6606], ["H", "4e", 0.0935, 0.7357, 0.3745], ["H", "4e", 0.2787, 0.0776, 0.3825], ["H", "4e", 0.3615, 0.1076, 0.987], ["H", "4e", 0.4016, 0.1228, 0.6488], ["H", "4e", 0.4275, 0.1974, 0.3294], ["H", "4e", 0.4384, 0.5795, 0.0831], ["H", "4e", 0.4547, 0.7424, 0.9089], ["Pt", "2a", 0, 0, 0], ["C", "4e", 0.2094, 0.2369, 0.0657], ["C", "4e", 0.4045, 0.1884, 0.5635], ["C", "4e", 0.4174, 0.1321, 0.414], ["Cl", "4e", 0.1402, 0.5435, 0.2798], ["Cl", "4e", 0.2615, 0.6154, 0.6254]], "relaxed_in": "r²SCAN+rVV10", "starting_structure": "a measured one from the Crystallography Open Database"}, "ground_state": {"method": "r²SCAN+rVV10", "program": "our DFT code", "energy_above_hull_meV_per_atom": 189, "magnetic_order": "none"}, "run_times": {"this_property": ["Our DFT code, r²SCAN+rVV10 single point with Bader charges (62 atoms, 60 k-points): 19 s on 16 vCPUs (AMD EPYC)."]}}